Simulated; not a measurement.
{"reaction": "[WOF(OH)₂(H₂O)₂] + HF ⇌ [WOF₂(OH)(H₂O)₂] + H₂O", "what": "Exchange of hydroxide, oxide or water for HF, to give W(V) with 2 × fluoride, at a net charge of 0", "ligand": {"name": "fluoride", "as_a_neutral_molecule": "HF", "SMILES_without_its_movable_protons,_and_with_its_donors_numbered": "[F-:1]"}, "about": "An equilibrium in water at 25 °C and infinite dilution, of the sort that decides what wet etches, cleans and polishes dissolve and keep in solution. A complex here has one central atom, and is given in its lowest form found, with whatever number of bound waters that has. Ions and ligands are crossed to fill series, so many of these species would really precipitate, polymerise or react further, or form too slowly to be seen, and none of that is considered.", "series": ["Exchange of hydroxide, oxide or water for HF, to give M(V) with 2 × fluoride, at a net charge of 0", "Exchange of hydroxide, oxide or water for L, with a charge of 0, to give W(V) with 2 × L, at a net charge of 0", "Exchange of hydroxide, oxide or water for HF, to give W(V) with n × fluoride, at a net charge of 0", "Exchange of hydroxide, oxide or water for HF, to give W(V) with 2 × fluoride, at a net charge of q"], "method": {"solvent": "There are two models of the water, both inside a continuum. The fuller one gives each solute 12 explicit outer waters, beyond any that are bound to its centre. The other has no outer waters. The continuum has no hydrogen bonds, and hydrates small or highly charged ions too weakly, so without outer waters a reaction that neutralises charge is often too favourable by many powers of ten.", "structures": "The learned potential OrbMol-v2, with a cheap continuum and corrections from DFT, searched the number of bound waters, the donors, the protons' places, the shape and the conformation. The lowest forms were then relaxed in B3LYP-D4 by PySCF, in C-PCM water with SMD's radii, with def2-SVP on H to F, def2-TZVP on heavier atoms (less the main groups' f functions), and diffuse functions on N, chalcogens and halogens. They were ranked by their free energy in ωB97M-V, the main method, less 8 kJ/mol for each bound water, which is our estimate of its gain from outer waters. The lowest was given outer waters, as were any close second and any likely form with one or two more bound waters, which may last only among outer ones. The lowest of those was then taken, by that method and the potential's vibrations, or by DFT's own where those were in doubt. It's used in every method. The model with no outer waters uses the form from which that cluster was begun, which needn't be its own lowest. Except under its clusters, a species is described below as it is with no outer waters.", "outer_waters": "The learned potential searched about 250 arrangements of the outer waters on that form, and B3LYP-D4 relaxed the whole of the likeliest cluster in which the solute keeps its protons and ligands. Its vibrations are from one-sided differences of DFT's forces, less the potential's estimate of their anharmonic error. A solute X has the chemical potential of X(H₂O)₁₂, less that of (H₂O)₁₂ at a twelfth of the liquid's concentration. One minimum so stands for the liquid's many arrangements. Bound waters may come off as it relaxes, which leaves more than 12 outer ones, and those further ones are subtracted at water's own chemical potential. The solute's conformation isn't searched again among the waters, so it may keep an inner hydrogen bond that they would really open. A free ligand, or an ion with only water's ligands, usually has the mean of two or three independent searches. Any CCSD(T) value with outer waters is ωB97M-V's, plus what CCSD(T) changes in the reaction without them, in which each proton is for this counted as H₃O⁺ less H₂O. There is none if a species has another form among the waters.", "free_energies": "All methods share the terms for nuclear motion: a rigid rotor with B3LYP-D4's unscaled harmonic vibrations, from differences of its forces, with Grimme's free-rotor entropy for modes under about 100 cm⁻¹. Small imaginary wavenumbers, which waters' nearly free turns often give, count as real. The terms include the spin's multiplicity and the symmetry number, which for a complex and its clusters is that of its donors on the nearest ideal polyhedron, halved if it's chiral and its ligand isn't. A linear complex has the whole molecule's, if that is larger. Other forms, conformers and orbital degeneracy aren't counted. Solutes are at 1 mol/L, and water is the pure liquid.", "stand_ins": "So it searched again, with a closed-shell element standing in for the centre, for the outer waters of [WOF(OH)₂(H₂O)₂], and for the outer waters of [WOF₂(OH)(H₂O)₂]. DFT relaxed both results with the real element, and the second was taken if it was clearly lower or a new form.", "energies": "Final energies are single points by PySCF, in the def2-TZVPD basis with density fitting, in SMD's continuum of water at 25 °C, with SMD18's radii for Br and I and at least 2 Å for each metal. Elements past Kr have def2's scalar-relativistic core potentials, and there is no other relativity, no spin–orbit coupling and no counterpoise correction. The second continuum is C-PCM, with 1.2 times the van der Waals radii (1.32 Å for H, and at least 2.4 Å for metals) and no surface tensions. The values in a vacuum are on the same structures. There most ions with two or more negative charges don't bind their last electrons, which only the basis holds in. Open shells are unrestricted. Several fillings of the centre's open shell were tried where its levels lie close.", "water": "With outer waters, a water molecule's chemical potential is the step from (H₂O)₁₂ to (H₂O)₁₃, by the means of about 16 searches of each. Without them, it's that of one molecule in the continuum, at 55.34 mol/L.", "properties": "Charges, spins and Wiberg's bond orders are of ωB97M-V's orbitals in SMD, in intrinsic atomic orbitals that are built on the free atoms' Hartree–Fock orbitals. The frontier levels are that calculation's too, where the lowest empty one is often a diffuse state, and the dipole is about the centre of mass.", "tests": "Of 464 species that were searched again with twice the starts, 13 came out over 14 kJ/mol lower with outer waters, which is 2.5 powers of ten in a constant, and 13 as much higher. The largest fall was 25 kJ/mol. Of 925 searches of outer waters on ions that had several, 1 ended over 25 kJ/mol above their middle one, or the lower of two. Such a stray is left out, but wouldn't be noticed in a complex with a ligand, which nearly always has only one. In 189 reactions with no outer waters, ωB97M-V/def2-QZVPPD was 2.9 kJ/mol from the main method on average (4.2% of their free energies' mean size). In 189 reactions with no outer waters, ωB97M-V by Psi4 was 0.9 kJ/mol from the main method on average (1.3% of their free energies' mean size).", "runs": "The runs below include those on rival forms, whose warnings needn't apply to the forms that are used."}, "results": [{"model": "with 12 outer waters", "equation": "[WOF(OH)₂(H₂O)₂] + HF ⇌ [WOF₂(OH)(H₂O)₂] + H₂O", "known_error": "We found too few measured constants of this sort to check it. As a rough guide, this is the check of our binding constants. Against 553 binding constants that were measured, or follow from measured constants, ωB97M-V's values with 12 outer waters were 2.5 powers of ten off on average (50% of their mean size), with a mean error of +1.8.", "scatter": "Independent searches of one solute's outer waters scatter by about 6 kJ/mol, which here is a standard deviation of about 1.5 in the value.", "log₁₀ K of exchange": {"ωB97M-V": 1.9, "PBE0-D3(BJ)": 0.3, "r²SCAN-D4": 0.1}, "agreement": "The 3 methods agree in sign, and span 1.8, or 95% of ωB97M-V's value. They share the structures and the model of the water, whose errors aren't in that spread."}, {"model": "with no outer waters", "equation": "[WOF(OH)₂(H₂O)₂] + HF ⇌ [WOF₂(OH)(H₂O)₂] + H₂O", "known_error": "We found too few measured constants of this sort to check it. As a rough guide, this is the check of our binding constants. Against 553 binding constants that were measured, or follow from measured constants, ωB97M-V's values with no outer waters were 9.3 powers of ten off on average (185% of their mean size), with a mean error of +9.3.", "log₁₀ K of exchange": {"ωB97M-V": 5.7, "PBE0-D3(BJ)": 5.1, "r²SCAN-D4": 5.7, "LC-ωPBE-D3(BJ)": 6.0}, "agreement": "The 4 methods agree in sign, and span 0.9, or 16% of ωB97M-V's value. They share the structures and the model of the water, whose errors aren't in that spread.", "in_another_continuum": {"ωB97M-V in C-PCM": 5.3}}], "free_energy's_parts_kJ_per_mol": {"ωB97M-V energy in a vacuum": -33.1, "ωB97M-V SMD solvation": -10.9, "B3LYP-D4 nuclear motion, with spin and symmetry": 11.6, "total with no outer waters": -32.4, "ωB97M-V change to the model with outer waters": 21.8, "total with 12 outer waters": -10.6}, "species": [{"species": "[WOF(OH)₂(H₂O)₂]", "spin": "doublet", "spins_tried": ["doublet"], "ωB97M-V_⟨S²⟩": 0.754, "coordination_number": 6, "shape": "distorted octahedral", "opposite_each_other": ["F and OH", "H₂O and O", "H₂O and OH"], "bonds_to_the_centre": [{"donor": "F", "B3LYP-D4_lengths_Å": [1.982], "ωB97M-V_bond_orders": [0.54]}, {"donor": "O", "B3LYP-D4_lengths_Å": [1.723], "ωB97M-V_bond_orders": [1.77]}, {"donor": "OH", "B3LYP-D4_lengths_Å": [1.947, 1.967], "ωB97M-V_bond_orders": [0.79, 0.72]}, {"donor": "H₂O", "B3LYP-D4_lengths_Å": [2.192, 2.369], "ωB97M-V_bond_orders": [0.32, 0.2]}], "ωB97M-V_charges_e": {"W": 1.94, "F": -0.63, "H₂O, on average": 0.17, "OH, on average": -0.47, "O": -0.7}, "ωB97M-V_spin_on_the_centre": 0.95, "most_positive_proton": {"on": "O", "ωB97M-V_charge_e": 0.447, "B3LYP-D4_bond_length_Å": 0.974}, "ωB97M-V_levels_eV": {"highest filled": -7.858, "lowest empty": 0.625}, "ωB97M-V_dipole_D": 14.94, "ωB97M-V_SMD_solvation_energy_kJ_per_mol": -201.3, "B3LYP-D4_zero_point_energy_kJ_per_mol": 212.1, "symmetry_number": 0.5, "searched": {"relaxations by the learned potential": 132, "constitutions ranked by DFT": 8, "forms that DFT began to relax": 7}, "other_forms": [{"form": "[WOF(OH)₂(H₂O)]", "spin": "doublet", "shape": "trigonal bipyramidal", "donors": {"F": 1, "O": 1, "OH": 2, "H₂O": 1}, "free_energy_above_it_with_no_outer_waters_kJ_per_mol": {"ωB97M-V": 8.8, "PBE0-D3(BJ)": 4.5, "r²SCAN-D4": 10.8, "LC-ωPBE-D3(BJ)": 6.2}}], "its_clusters_with_outer_waters": [{"hydrogen_bonds_given_to_the_outer_waters": 6, "hydrogen_bonds_taken_from_them": 3, "ωB97M-V_charge_on_them_e": 0.2, "B3LYP-D4_bonds_to_the_centre_Å": {"F": [1.98], "O": [1.727], "OH": [1.958, 1.987], "H₂O": [2.142, 2.342]}, "ωB97M-V_chemical_potential_less_that_with_no_outer_waters_kJ_per_mol": -18.9}]}, {"species": "HF", "spin": "singlet", "most_positive_proton": {"on": "F", "ωB97M-V_charge_e": 0.511, "B3LYP-D4_bond_length_Å": 0.936}, "ωB97M-V_most_negative_donor's_charge_e": -0.51, "ωB97M-V_levels_eV": {"highest filled": -14.327, "lowest empty": 2.126}, "ωB97M-V_dipole_D": 2.17, "ωB97M-V_SMD_solvation_energy_kJ_per_mol": -17.9, "B3LYP-D4_zero_point_energy_kJ_per_mol": 23.4, "symmetry_number": 1, "searched": {"relaxations by the learned potential": 88, "constitutions ranked by DFT": 1, "forms that DFT began to relax": 1}, "its_clusters_with_outer_waters": [{"hydrogen_bonds_given_to_the_outer_waters": 1, "hydrogen_bonds_taken_from_them": 2, "ωB97M-V_charge_on_them_e": 0.17, "ωB97M-V_chemical_potential_less_that_with_no_outer_waters_kJ_per_mol": -12.1}, {"hydrogen_bonds_given_to_the_outer_waters": 1, "hydrogen_bonds_taken_from_them": 1, "ωB97M-V_charge_on_them_e": 0.16, "ωB97M-V_chemical_potential_less_that_with_no_outer_waters_kJ_per_mol": -9.1}, {"hydrogen_bonds_given_to_the_outer_waters": 1, "hydrogen_bonds_taken_from_them": 2, "ωB97M-V_charge_on_them_e": 0.17, "ωB97M-V_chemical_potential_less_that_with_no_outer_waters_kJ_per_mol": -8.6}]}, {"species": "[WOF₂(OH)(H₂O)₂]", "spin": "doublet", "spins_tried": ["doublet"], "ωB97M-V_⟨S²⟩": 0.754, "coordination_number": 6, "shape": "distorted octahedral", "opposite_each_other": ["F and H₂O", "F and OH", "H₂O and O"], "bonds_to_the_centre": [{"donor": "F", "B3LYP-D4_lengths_Å": [1.943, 1.978], "ωB97M-V_bond_orders": [0.61, 0.54]}, {"donor": "O", "B3LYP-D4_lengths_Å": [1.715], "ωB97M-V_bond_orders": [1.82]}, {"donor": "OH", "B3LYP-D4_lengths_Å": [1.958], "ωB97M-V_bond_orders": [0.74]}, {"donor": "H₂O", "B3LYP-D4_lengths_Å": [2.14, 2.349], "ωB97M-V_bond_orders": [0.37, 0.2]}], "ωB97M-V_charges_e": {"W": 1.99, "F, on average": -0.6, "H₂O, on average": 0.18, "OH": -0.48, "O": -0.67}, "ωB97M-V_spin_on_the_centre": 0.94, "most_positive_proton": {"on": "O", "ωB97M-V_charge_e": 0.454, "B3LYP-D4_bond_length_Å": 0.974}, "ωB97M-V_levels_eV": {"highest filled": -7.973, "lowest empty": 0.634}, "ωB97M-V_dipole_D": 15.98, "ωB97M-V_SMD_solvation_energy_kJ_per_mol": -199.3, "B3LYP-D4_zero_point_energy_kJ_per_mol": 183.9, "symmetry_number": 0.5, "searched": {"relaxations by the learned potential": 132, "constitutions ranked by DFT": 7, "forms that DFT began to relax": 7}, "other_forms": [{"form": "[WOF₂(OH)(H₂O)]", "spin": "doublet", "shape": "trigonal bipyramidal", "donors": {"F": 2, "H₂O": 1, "OH": 1, "O": 1}, "free_energy_above_it_with_no_outer_waters_kJ_per_mol": {"ωB97M-V": 7.6, "PBE0-D3(BJ)": 1.8, "r²SCAN-D4": 7.4, "LC-ωPBE-D3(BJ)": 4.8}}], "B3LYP-D4_harmonic_wavenumbers_cm⁻¹": "100 133 149 159 176 185 195 219 236 258 266 269 343 346 368 436 513 552 580 604 716 968 971 1573 1612 3707 3748 3766 3778 3826", "B3LYP-D4_atoms_Å": "W 0.000 0.000 0.000; F 0.646 0.568 1.743; F -1.839 0.111 0.720; O -0.868 -0.047 -1.956; O 1.641 0.754 -0.757; O -0.624 2.256 -0.194; O 0.297 -1.688 0.071; H -0.418 0.398 -2.697; H -1.824 0.102 -2.065; H 1.697 0.845 -1.722; H -1.569 2.463 -0.282; H -0.163 2.792 -0.860", "its_clusters_with_outer_waters": [{"hydrogen_bonds_given_to_the_outer_waters": 5, "hydrogen_bonds_taken_from_them": 4, "ωB97M-V_charge_on_them_e": 0.25, "B3LYP-D4_bonds_to_the_centre_Å": {"F": [1.95, 1.984], "O": [1.734], "OH": [1.96], "H₂O": [2.102, 2.286]}, "ωB97M-V_chemical_potential_less_that_with_no_outer_waters_kJ_per_mol": -16.1}], "the_first_cluster's_B3LYP-D4_atoms_Å": "W 0.000 0.000 0.000; F 0.556 0.285 1.848; F -1.855 0.266 0.651; O -0.641 0.235 -1.988; O 1.835 0.471 -0.501; O -0.320 2.263 -0.074; O -0.019 -1.730 -0.115; H -0.164 0.836 -2.638; H -1.628 0.283 -2.150; H 2.114 0.348 -1.441; H -1.261 2.479 -0.328; H 0.250 2.773 -0.710; O -2.864 -2.307 -1.005; H -1.929 -2.248 -0.733; H -2.894 -3.049 -1.628; O 5.533 0.995 2.030; H 4.748 1.427 1.612; H 6.058 0.669 1.284; O 0.676 1.782 -3.644; H 0.889 2.574 -3.086; H 0.208 2.110 -4.427; O -2.859 2.688 -0.870; H -3.091 1.837 -1.299; H -2.942 3.354 -1.570; O 2.583 -0.180 -3.093; H 2.088 -1.028 -3.020; H 1.956 0.452 -3.501; O 3.315 2.192 0.948; H 3.509 2.940 0.341; H 2.798 1.543 0.401; O 1.230 -2.580 -2.583; H 0.518 -2.781 -3.210; H 0.770 -2.360 -1.748; O -3.270 0.159 -2.138; H -3.683 0.083 -3.012; H -3.267 -0.754 -1.753; O 1.142 3.528 2.077; H 0.456 3.187 1.470; H 1.942 3.019 1.802; O 1.118 3.729 -1.836; H 0.652 4.562 -2.006; H 2.013 3.990 -1.496; O 3.442 4.462 -0.663; H 4.173 4.904 -1.121; H 3.065 5.121 -0.023; O 2.142 5.923 1.214; H 1.442 6.483 0.846; H 1.680 5.114 1.554"}], "run_times": ["a search by a learned potential (OrbMol-v2, with a cheap continuum), with single points and forces by B3LYP-D4 in C-PCM water in PySCF, 2 runs (12 to 13 atoms): 142 to 220 s each on 8 vCPUs (AMD EPYC).", "relaxation of the likeliest forms by B3LYP-D4 in C-PCM water, in PySCF, 2 runs (12 to 13 atoms): 304 to 498 s each on 8 vCPUs (AMD EPYC).", "a search by a learned potential (OrbMol-v2, with a cheap continuum), with single points by B3LYP-D4 in C-PCM water in PySCF, 2 runs (2 to 3 atoms): 18 to 21 s each on 8 vCPUs (AMD EPYC).", "relaxation of the likeliest forms by B3LYP-D4 in C-PCM water, in PySCF, 2 runs (2 to 3 atoms): 16 to 17 s each on 4 vCPUs (AMD EPYC).", "vibrations by B3LYP-D4 in C-PCM water, in PySCF, 4 runs (2 to 10 atoms): 5 to 275 s each on 4 vCPUs (AMD EPYC, Intel Xeon).", "def2-TZVPD single points in PySCF, in four functionals in SMD water, and in ωB97M-V also in C-PCM and a vacuum, 8 runs (2 to 13 atoms): 9 to 337 s each on 4 vCPUs (AMD EPYC).", "vibrations by B3LYP-D4 in C-PCM water, in PySCF, 2 runs (12 to 13 atoms): 176 to 241 s each on 16 vCPUs (AMD EPYC).", "a search of outer waters by a learned potential (OrbMol-v2, with a cheap continuum), 5 runs (38 to 49 atoms): 374 to 958 s each on 32 vCPUs (AMD EPYC, Intel Xeon).", "relaxation with outer waters by B3LYP-D4 in C-PCM water, in PySCF, 7 runs (38 to 49 atoms): 313 to 1,175 s each on 16 vCPUs (AMD EPYC, Intel Xeon).", "a search of outer waters by a learned potential (OrbMol-v2, with a cheap continuum), with a closed-shell stand-in for the centre, 2 runs (48 to 49 atoms): 1,204 to 1,675 s each on 32 vCPUs (AMD EPYC).", "vibrations with outer waters by B3LYP-D4 in C-PCM water, in PySCF, 8 runs (38 to 49 atoms): 856 to 1,966 s each on 32 vCPUs (AMD EPYC).", "def2-TZVPD single points in PySCF, in three functionals in SMD water, 2 runs (48 to 49 atoms): 1,351 to 1,471 s each on 16 vCPUs (AMD EPYC).", "def2-TZVPD single points in PySCF, in three functionals in SMD water, 3 runs (38 atoms): 551 to 857 s each on 8 vCPUs (AMD EPYC, Intel Xeon)."]}